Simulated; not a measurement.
{"what": "the F 1s, Hf 4f, Ti 2p and O 1s XPS lines at a defect", "defect": "F in place of O", "place": "2.1 Å from the electrode's outer plane at interface 1", "stack": "amorphous HfO₂ and amorphous SiO₂ between TiN(001) electrodes with 1.7 more O per nm²", "series": ["XPS lines: F in place of O, in a stack of amorphous HfO₂ and amorphous SiO₂ between TiN(001) electrodes with 1.7 more O per nm², by its depth", "XPS lines: Impurities in place of O at interface 1, in a stack of amorphous HfO₂ and amorphous SiO₂ between TiN(001) electrodes with 1.7 more O per nm², by the element"], "model": "The clean cell has 311 atoms and an area of 116 Å², with sides of 10.8 and 10.8 Å. It repeats the electrode and the oxide with no vacuum, so it's a shorted capacitor with two interfaces, whose outer planes of metal are 23.0 Å apart. The amorphous HfO₂ lies at interface 1 and reaches 12.2 Å from it, and the amorphous SiO₂ at interface 2. The electrode is 5 atomic planes of rock-salt TiN(001). It has r²SCAN's lattice. The oxide has 2 O atoms beyond its formula for each interface. So thin a glass lies partly in layers along the electrodes. The clean stack has fields of its own, which a charged defect feels: its bands fall towards the boundary between the oxides from both sides, by about 1.2 eV through the SiO₂. The learned potential PET-MAD melted the oxide and cooled it over 19 ps to its bulk's density, with springs that kept the electrode whole, the silica fully bonded and the layers from mixing. r²SCAN took the lowest of 3 such stacks, tried 56 local disturbances on it (none of the last round lowered it by over 0.06 eV), and relaxed its atoms and period. It is one model, and a real interface has many structures. A barrier comes from a straight line through the oxide's inner potentials, extended towards the metal, though in a glass they can bend. ", "method": "XPS binding energies by ΔSCF in VASP 6.6.1, with plane waves to 420 eV and PAW potentials, in the meta-GGA r²SCAN, the meta-GGA LAK and the GGA PBEsol, each self-consistent. A binding energy is the total energy with one core electron taken from one atom, less the ground state's, with the atoms held. The valence electrons relax about the hole. The hole is spherical and has no spin, and the other core electrons are frozen, so there are no multiplets, spin–orbit splittings, satellites or widths. The structures were relaxed beforehand in our DFT code's r²SCAN. The runs have the one k-point (¼, ¼, 0), 0.2 eV of Gaussian smearing and no spin. The electron goes to the Fermi level, so the cell stays neutral. The hole's periodic images are removed by this study's own model of a Gaussian charge between grounded plates, with the oxide's calculated optical permittivity. The metal's electrons screen the hole, partly on its own atom, whose gain is counted in the bands within about 1 eV of the Fermi level. Holes are made only in the metal and within about 5.5 Å of it, since in so small a cell a further one and its images can pull the oxide's conduction band down to the Fermi level. The defect has the lowest form that a search found near its site, from starts that were built by rule or proposed by learned potentials. It's named as it was built, and its bonds show what it became. Only a few of the added and near atoms have a hole. Most near ones were picked for a bond to an added atom or for the largest change of their potential in our DFT code, so they aren't typical. The Fermi level sets its charge. Its own images are removed by that model too, with the static permittivity and a charge that is fitted to the far atoms' levels. The PAW files are F, Hf_sv_GW, N, O, Si_GW and Ti_sv. Where mixing didn't settle, a run went on by direct minimisation, and any error from FEXCP is that first try's.", "known_errors": "Against measurements, this study's HSE06 values (r²SCAN's at metals) were off on average by 0.32 eV (28.4%) in 55 shifts of atoms at interfaces or defects (with the right sign in 50 of the 51 of 0.3 eV or more), 0.33 eV (12.1%) in 16 shifts between layers (with the right sign in 16 of the 16 of 0.3 eV or more) and 0.42 eV (42% of a typical shift of 1 eV) in 38 lines counted from another element's or from a metal's Fermi level. Our marks are 25% with nine right signs in ten for each of the first two groups, and 0.5 eV for the third. By those, the first misses. Without GeO₂'s values, whose miss led us to change Ge's PAW file, the first group was 0.29 eV (26.6%) off, and the first misses. 49 more measured values have no calculated one. A measured peak's assignment to a bonding is itself often inferred, and some were measured on another shell, as Ga's and Ge's 3d. Of the shifts in the first two groups, O's 12 were 0.50 eV (32.1%) off. As a test of the frozen core, HSE06's shifts between gas molecules were set against all-electron ΔSCF in PySCF: F 1s was, on average over 9 shifts, 0.05 eV (3%) off, mostly too large; Hf 4f was, on average over 3 shifts, 0.29 eV (21%) too large; Ti 2p was, in one shift, 0.29 eV (7%) too large; O 1s was, on average over 15 shifts, 0.02 eV (1%) off. The oxide's binding energies include this model's interface dipole, and are probably too high: against 18 measurements, such stacks' barriers for electrons in our DFT code's HSE06 were 0.8 eV off on average (25%) with oxidised interfaces and 1.3 eV (42%) with stoichiometric ones, mostly too low. In r²SCAN, in two stacks on Ru, a 4 × 4 mesh of k-points lowered the metal's line by 0.12 to 0.13 eV, which can be most of a metal atom's shift, and six of the oxide's by up to 0.06 eV (6% of a shift of 1 eV). In four stacks, twice the area moved eight of the oxide's lines by −0.07 to +0.12 eV. It raised most those whose hole draws part of an electron into the oxide, as happens where the barrier is low. ", "notes": ["The clean stack has fields of its own, which a charged defect feels: its bands fall towards the boundary between the oxides from both sides, by about 1.2 eV through the SiO₂. ", "No value is given where the hole and its periodic images pull an empty level of the oxide down to the Fermi level, and so draw electrons from the metal, which sudden photoemission need not do. That is so in r²SCAN, LAK and PBEsol for Hf132 in the clean stack, Hf195 in the clean stack, Hf230 in the clean stack, Hf132 with the defect and O180 with the defect."], "conventions": "A shift is positive where the binding energy is higher, and counts from a layer's mean line in the clean stack: Hf 4f and O 1s from that of the amorphous HfO₂ and Ti 2p from that of the electrode. A mean line is that of the layer's regular inner atoms, with their mean initial state and the mean screening of up to three of them. In the oxide they are those 3 to 5.5 Å from the metal, which screens them more than it would a thick film, and so unevenly that this zero is uncertain by a few tenths of an eV. A shift's initial-state part is that of the core's Kohn–Sham level in the ground state, and its final-state part is the rest, which comes from how the hole is screened. Each binding energy is calculated as a difference from the same line in a gas, and put on an absolute scale by the measured F 1s at 694.23 eV in HF (as given in Huang, J. Chem. Theory Comput., 20, 7990, 2024), Ti 2p₃/₂ at 465.4 eV in TiCl₄ (as given in Kahk, Faraday Discuss., 236, 364, 2022) and O 1s at 539.9 eV in H₂O (as given in Huang, J. Chem. Theory Comput., 20, 7990, 2024). A shift uses no measured value. Bader charges are our DFT code's, in r²SCAN, without the hole. Atoms keep their numbers in the clean stack. A depth counts from the plane that divides two layers, which an interface's own atoms can lie on either side of. Added atoms follow the last. A change is an atom's binding energy with the defect, less its own in the clean stack. Places in Å count from the defect's centre, with z across the layers.", "mean_lines_of_the_clean_stack": [{"line": "Ti 2p", "layer": "electrode", "inner_atoms": 13, "of_which_a_hole_counts_in_the_mean": 1, "shift_eV": "the zero", "Ti 2p₃/₂ binding energy from the Fermi level, eV": {"r²SCAN": 455.13, "LAK": 455.0, "PBEsol": 455.57}, "standard_deviation_of_their_initial_state_shifts_in_PBEsol_eV": 0.04}, {"line": "Hf 4f", "layer": "amorphous HfO₂", "inner_atoms": 5, "of_which_a_hole_counts_in_the_mean": 0, "shift_eV": "the zero", "standard_deviation_of_their_initial_state_shifts_in_PBEsol_eV": 0.24}, {"line": "O 1s", "layer": "amorphous HfO₂", "inner_atoms": 14, "of_which_a_hole_counts_in_the_mean": 3, "shift_eV": "the zero", "O 1s binding energy from the Fermi level, eV": {"r²SCAN": 531.36, "LAK": 531.4, "PBEsol": 531.33}, "standard_deviation_of_their_initial_state_shifts_in_PBEsol_eV": 0.29, "part of the line that is screening by the other layers, in the continuum model, eV": -0.28}, {"line": "O 1s", "layer": "amorphous SiO₂", "inner_atoms": 12, "of_which_a_hole_counts_in_the_mean": 3, "shift_eV": {"r²SCAN": 1.3, "LAK": 1.36, "PBEsol": 1.25}, "O 1s binding energy from the Fermi level, eV": {"r²SCAN": 532.67, "LAK": 532.76, "PBEsol": 532.59}, "standard_deviation_of_their_initial_state_shifts_in_PBEsol_eV": 0.3, "part of the line that is screening by the other layers, in the continuum model, eV": -0.7}], "the_same_atoms_in_the_clean_stack": [{"atom": "Hf132", "place": "3.6 Å into the amorphous HfO₂ from the electrode's outer plane at interface 1", "bonds_angstrom": {"O181": 1.949, "O158": 2.057, "O160": 2.108, "O183": 2.156, "O180": 2.186, "O232": 2.338}, "bader_charge": 2.69}, {"atom": "Ti110", "place": "in the electrode's outer plane at interface 1", "bonds_angstrom": {"N105": 2.072, "O181": 2.083, "N80": 2.086, "N107": 2.104, "N120": 2.125, "N108": 2.156}, "bader_charge": 1.95, "Ti 2p shift, eV": {"r²SCAN": 0.35, "LAK": 0.38, "PBEsol": 0.28}, "parts_of_PBEsol's_shift_eV": {"initial_state": 0.32, "final_state": -0.04}, "Ti 2p₃/₂ binding energy from the Fermi level, eV": {"r²SCAN": 455.48, "LAK": 455.38, "PBEsol": 455.85}}, {"atom": "O180", "place": "4.3 Å into the amorphous HfO₂ from the electrode's outer plane at interface 1", "bonds_angstrom": {"Hf149": 2.07, "Hf195": 2.102, "Hf132": 2.186}, "bond_angles_degrees": [106, 115, 139], "bader_charge": -1.34, "O 1s shift, eV": {"r²SCAN": 0.06, "LAK": 0.08, "PBEsol": 0.06}, "parts_of_PBEsol's_shift_eV": {"initial_state": 0.06, "final_state": 0.0}, "O 1s binding energy from the Fermi level, eV": {"r²SCAN": 531.43, "LAK": 531.49, "PBEsol": 531.39}, "its_gain_of_electrons_with_the_hole_in_r²SCAN": 0.0}], "with_the_defect": [{"place": "2.1 Å into the amorphous HfO₂ from the electrode's outer plane at interface 1", "new_bonds_angstrom": {"Ti110–F312": 2.25, "Hf132–F312": 2.05, "Hf174–F312": 2.23}, "atoms_with_a_hole": [{"atom": "F312", "which": "added", "place": "2.1 Å into the amorphous HfO₂ from the electrode's outer plane at interface 1", "bonds_angstrom": {"Hf132": 2.045, "Hf174": 2.228, "Ti110": 2.253}, "bond_angles_degrees": [96, 125, 139], "bader_charge": -0.81, "F 1s binding energy from the Fermi level, eV": {"r²SCAN": 687.11, "LAK": 687.32, "PBEsol": 686.85}, "its_gain_of_electrons_with_the_hole_in_r²SCAN": 0.0}, {"atom": "Hf132", "which": "bonded to the added F", "place": "3.7 Å into the amorphous HfO₂ from the electrode's outer plane at interface 1", "bonds_angstrom": {"O158": 1.997, "F312": 2.045, "O183": 2.06, "O160": 2.097, "O180": 2.118, "O232": 2.348}, "bader_charge": 2.71}, {"atom": "Ti110", "which": "bonded to the added F", "place": "in the electrode's outer plane at interface 1", "bonds_angstrom": {"N80": 1.989, "N105": 2.062, "N107": 2.101, "N120": 2.111, "N108": 2.162, "F312": 2.253}, "bader_charge": 1.88, "Ti 2p shift, eV": {"r²SCAN": 0.08, "LAK": 0.09, "PBEsol": 0.05}, "parts_of_PBEsol's_shift_eV": {"initial_state": 0.07, "final_state": -0.02}, "Ti 2p₃/₂ binding energy from the Fermi level, eV": {"r²SCAN": 455.21, "LAK": 455.09, "PBEsol": 455.62}, "change_eV": {"r²SCAN": -0.27, "LAK": -0.29, "PBEsol": -0.23}, "parts_of_PBEsol's_change_eV": {"initial_state": -0.25, "final_state": 0.02}}, {"atom": "O180", "which": "2.7 Å from the defect's centre", "place": "4.3 Å into the amorphous HfO₂ from the electrode's outer plane at interface 1", "bonds_angstrom": {"Hf149": 2.103, "Hf132": 2.118, "Hf195": 2.13}, "bond_angles_degrees": [104, 114, 142], "bader_charge": -1.34}], "near_atoms_angstrom": {"F312": [0.0, 0.0, 0.0], "Hf132": [1.29, -0.01, 1.59], "Hf174": [-2.2, -0.32, 0.14], "Ti110": [0.07, 0.24, -2.24], "O309": [-2.04, 1.76, 0.05], "O180": [0.13, 1.66, 2.18], "O232": [2.5, -1.27, 0.02], "O214": [-1.66, -2.29, -0.06], "N107": [0.42, -1.83, -2.16], "N108": [-2.04, -0.19, -2.02], "N105": [2.09, 0.66, -2.15], "O162": [-2.07, -0.45, 2.26], "O160": [1.23, -2.05, 2.09], "N120": [-0.38, 2.3, -2.17], "O219": [1.71, 2.78, -0.08], "Ti109": [2.43, -1.39, -2.15], "Ti118": [-1.66, -2.29, -2.14]}, "PBEsol's initial-state changes of the near atoms' lines, with no hole, eV": {"Hf132 4f": 0.5, "Hf174 4f": 0.17, "Ti110 2p": -0.25, "O309 1s": 0.08, "O180 1s": 0.23, "O232 1s": 0.14, "O214 1s": 0.13, "N107 1s": 0.05, "N108 1s": 0.08, "N105 1s": 0.04, "O162 1s": 0.07, "O160 1s": 0.15, "N120 1s": 0.04, "O219 1s": 0.05, "Ti109 2p": -0.02, "Ti118 2p": -0.01}}], "median minutes for one hole on 32 CPUs, with each functional starting from the last one's orbitals": {"PBEsol": 24.1, "r²SCAN": 14.3, "LAK": 13.4}, "run_times": ["single points of the ground state in VASP, in PBEsol, then r²SCAN, then LAK, 2 runs (311 atoms): 2,135 to 3,787 s each on 32 vCPUs (AMD EPYC).", "single points with a core hole in VASP, in PBEsol, then r²SCAN, then LAK, 15 runs (311 atoms): 1,984 to 17,104 s each on 32 vCPUs (AMD EPYC, Intel Xeon)."]}